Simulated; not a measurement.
{"formula": "La5RhIn2", "space_group": "Pbam", "property": "optical response and colour of a metal", "method": {"name": "r²SCAN", "program": "dft", "known_error": "In our tests on 21 metals, its reflectance near 633 nm missed the measured one by 4 percentage points in the median, but by 19 to 28 in copper, TiN and AuAl₂, and in an earlier test by 38 in VN."}, "notes": ["The spectrum is that of independent particles, without local fields or spin–orbit coupling. The free electrons' damping isn't calculated, but taken as 0.1 eV. The transitions between bands are smeared by 0.1 eV, and their lifetimes, which would smooth peaks and dips, are left out.", "A reflectance is a flat surface's at normal incidence, and the colour is that of its mirror reflection in daylight. They and ε are means over polarisations. The film is free-standing and has that mean ε, and the sunlight is AM1.5G. The sphere is far smaller than the wavelength, and a value for a range is a mean over photon energy.", "r²SCAN misplaces the f levels of La, so the transitions from or to them are unreliable.", "The lowest plasmon is taken as the first energy at which ε₁ rises through zero with an ε₂ under 2, or under 5 if that zero is sharp. The strongest peak of energy loss can lie far higher. Over 8 eV ε₁ often grazes zero, so the plasmon can be many eV wide, and another zero could have counted. Its energy hasn't been tested against measurement."], "values": {"unscreened_plasma_energy_of_free_electrons_eV": 1.98, "polarisation_of_plasmon_and_onset": "none, as they are those of the mean ε", "lowest_plasmon_eV": 11.41, "interband_onset_eV": null, "reflectance_percent": {"450 nm": 48, "550 nm": 55, "633 nm": 55, "650 nm": 55}, "permittivity_at_633_nm": {"ε1": -2.2, "ε2": 19}, "interband_ε2": {"0.5 eV": 72, "0.75 eV": 50, "1 eV": 33, "1.25 eV": 28, "1.5 eV": 21, "2 eV": 18, "3 eV": 9.6, "5 eV": 6.0}, "plasmonic_quality_−ε1/ε2_at_633_nm": 0.12, "colour_CIELAB": {"L*": 79, "a*": -2, "b*": 7, "C*": 7}, "sunlight_absorbed_by_an_opaque_piece_percent": 43, "daylight_through_a_10_nm_film_percent": 28, "width_of_hyperbolic_range_eV": 0.0, "absorption_of_a_small_sphere_in_water_um2_per_um3": {"400 to 700 nm": 20, "700 to 1350 nm": 6.0}, "mean_interband_ε2_from_800_to_2500_nm": 39}, "structure": {"cell": {"a": 8.217, "b": 12.659, "c": 4.96}, "sites": [["La", "2a", 0, 0, 0], ["La", "4g", 0.1301, 0.3016, 0], ["La", "4h", 0.1869, 0.5719, 0.5], ["Rh", "2c", 0, 0.5, 0], ["In", "4h", 0.0808, 0.8321, 0.5]], "relaxed_in": "r²SCAN", "starting_structure": "a calculated one from the Alexandria database"}, "ground_state": {"method": "r²SCAN", "program": "dft", "energy_above_hull_meV_per_atom": 9, "magnetic_order": "none"}, "notes_on_the_results": {"notes": ["The mean ε₁ first rises through zero at 0.24 eV, but with an ε₂ of 132 that is too damped to count as a plasmon. The lowest zero that is sharp, or has little loss, is the plasmon at 11.41 eV.", "Up to 8 eV, the mean ε₂ of the transitions between bands has a local peak of 7.4 at 5.5 eV. It is already over 1 at 0.3 eV, the lowest energy that is looked at, so no onset is given. A clear window, in which it stays under 1 just above the plasmon, is looked for only where the plasmon lies under 5 eV.", "At 633 nm, depending on the polarisation, it reflects 57% along a, 57% along b and 50% along c, a contrast of 7 points.", "The absorption of a small sphere of it in water has no strong, clear peak between 0.5 and 5 eV, but rises to 74 μm² per μm³ by 5 eV. The sphere's plasmon needs ε₁ near −3.5 and a small ε₂.", "From 2.81 eV to 3.69 eV, ε₁ is negative for one polarisation and positive for another, and that is the widest of several such stretches. But to count as hyperbolic it has to be larger in size than ε₂ in both, and no such range is 0.05 eV wide. Within that stretch it comes nearest at 3.12 eV, where ε is −2.7 + 9.8i along a, −1.7 + 10i along b and 2.3 + 9.4i along c."]}, "run_times": {"this_property": ["r²SCAN single point with independent-particle optics (16 atoms, 126 k-points, 63-point k-mesh for the optics, 368 bands, k·p interpolation between the k-points): 94 s on 16 vCPUs (AMD EPYC)."]}}